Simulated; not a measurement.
{"formula": "Hg11Ga4As4Br16", "space_group": "C2/m", "property": "spin–orbit splittings at the band edges", "method": {"name": "r²SCAN with spin–orbit coupling", "program": "dft", "known_error": "In our tests on 11 semiconductors with no atom heavier than tellurium, r²SCAN's split-off energies were typically 5% under the measured ones (in Carrier and Wei, arXiv:cond-mat/0403409), while its gaps are usually too narrow, and its spin splittings have had only one test against measurement (Sakano et al., arXiv:1205.3005)."}, "notes": ["The bands, and so the gap, were made self-consistent with spin–orbit coupling, with no atom moved.", "The crystal has an inversion, which with time reversal keeps every level twofold, so no band's spins are split.", "Coordinates of k are in the reciprocal axes of the conventional cell.", "The remaining notes are on the crystal's structure and ground state.", "The gap in r²SCAN+rVV10 is typically 20 to 30% too narrow, by our tests."], "caution": "The crystal's structure or ground state is in some doubt; see the notes after the results.", "structure": {"cell": {"a": 13.184, "b": 7.575, "c": 22.794, "beta": 101.31}, "sites": [["Hg", "2a", 0, 0, 0], ["Hg", "4i", 0.008, 0, 0.1153], ["Hg", "4i", 0.1943, 0, 0.286], ["Hg", "4i", 0.4592, 0, 0.4436], ["Hg", "8j", 0.0553, 0.2518, 0.7218], ["Ga", "4i", 0.2625, 0, 0.6126], ["Ga", "4i", 0.3147, 0, 0.111], ["As", "4i", 0.0141, 0, 0.2291], ["As", "4i", 0.3813, 0, 0.3324], ["Br", "4i", 0.0845, 0, 0.5779], ["Br", "4i", 0.2959, 0, 0.7177], ["Br", "4i", 0.2804, 0, 0.0081], ["Br", "4i", 0.5069, 0, 0.8496], ["Br", "8j", 0.161, 0.2455, 0.4173], ["Br", "8j", 0.2554, 0.2531, 0.8485]], "relaxed_in": "r²SCAN+rVV10", "starting_structure": "a measured one from the Crystallography Open Database"}, "values": {"r²SCAN_gap_without_the_coupling_eV": 1.57, "r²SCAN_gap_with_the_coupling_eV": 1.64, "valence_top_at": "zone-boundary point k = (0.5, 0.5, 0)", "conduction_bottom_at": "zone-boundary point k = (0, 0, 0.5)", "valence_spin_splitting_meV": 0, "valence_spin_splitting_coefficient_α_eV_Å": 0, "conduction_spin_splitting_meV": 0, "conduction_spin_splitting_coefficient_α_eV_Å": 0}, "ground_state": {"method": "r²SCAN+rVV10", "program": "dft", "energy_above_hull_meV_per_atom": 0, "magnetic_order": "none"}, "notes_on_the_results": {"notes": ["Without the coupling, neither edge is a threefold level that lies clear of the other bands, so no split-off energy is given.", "The remaining notes are on the crystal's structure and ground state.", "The crystal's relaxation moved far from the starting structure."]}, "run_times": {"this_property": ["r²SCAN single point (35 atoms, 9 k-points): 24 s on 4 vCPUs (AMD EPYC).", "r²SCAN single point (35 atoms, 36 k-points): 14 s on 16 vCPUs (AMD EPYC).", "r²SCAN single point with band energies, 2 runs (35 atoms, 9 k-points): 30 s (bands at 39 k-points) and 40 s (bands at 48 k-points) on 16 vCPUs (AMD EPYC).", "r²SCAN+SOC single point with band energies (35 atoms, 9 k-points, with a search for the band edges over many further k-points): 52 s on 16 vCPUs (AMD EPYC).", "Together these used 38 vCPU-minutes."]}}